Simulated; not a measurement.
{"formula": "In2GaF5", "space_group": "C2/c", "property": "point defect", "of": {"defect": "O on F's site", "site": ["F", "4e", 0, 0.8447, 0.25]}, "method": {"name": "HSE06 supercell at one k-point, with the atoms held where r²SCAN+rVV10 left them after a search in PBEsol, and corrected for its size", "program": "VASP 6.6.1, with our DFT code for the band gap and the permittivities, and pydefect 0.10.1 for the correction"}, "notes": ["Only the nearest neighbours are listed, so longer bonds may be left out.", "The remaining notes are on the crystal's structure and ground state.", "The gap of a halide in r²SCAN+rVV10 is typically 25 to 35% too narrow, by our tests."], "caution": "Some of these results are doubtful; see the notes after them.", "values": {"host_band_gap_eV": 2.91, "stable_charges": [1, -1], "transition_levels": [{"charges": "+1/-1", "above_valence_band_eV": 1.06, "below_conduction_band_eV": 1.85}]}, "structure": {"cell": {"a": 17.785, "b": 4.967, "c": 7.229, "beta": 123.61}, "sites": [["In", "8f", 0.1591, 0.5361, 0.5122], ["Ga", "4a", 0, 0, 0], ["F", "4e", 0, 0.8447, 0.25], ["F", "8f", 0.062, 0.3107, 0.1622], ["F", "8f", 0.111, 0.1574, 0.6039]], "relaxed_in": "r²SCAN+rVV10", "starting_structure": "a calculated one from the Alexandria database"}, "ground_state": {"method": "r²SCAN+rVV10", "program": "our DFT code", "energy_above_hull_meV_per_atom": 35, "magnetic_order": "none"}, "notes_on_the_results": {"notes": ["Charges from +1 to −1 were calculated, in a supercell of 80 atoms whose images lie 10.8 Å apart. There, at one mean-value k-point, away from Γ, VASP relaxed twelve defect structures with PBEsol, and then, with r²SCAN+rVV10, the best at each charge that the defect held. A relaxation stops, often at its first step in the second functional, once it is predicted to gain under 4 meV more in the first or 8 meV in the second, and that gain is counted. One that runs out of steps may have up to 50 meV left. The size correction (after Kumagai and Oba) uses a static permittivity of 12 to 40 by axis. Of three sites it is on the one that is lowest at a charge of −1, by 0.89 and 0.91 eV in PBEsol. Its other charges were started only there, and on another site its levels may differ.", "VASP then ran HSE06 on three of the defect's structures and on the perfect cell, with the atoms held. Those are the states that were stable in r²SCAN or might become so, and the hybrid hasn't tested any other charge. The valence-band top is the perfect cell's highest level, moved by r²SCAN's step from its k-point to the true top, and the gap of 2.9 eV is HSE06's by our DFT code.", "As the Fermi level rises through the gap, the defect's charge goes from +1 to −1. (+1/−1) lies 1.06 eV above the valence-band top and 1.85 eV below the conduction-band bottom. It takes more than one electron at once (negative U), and there the charge 0 lies 0.19 eV higher.", "Counting from the valence-band top, the study from r²SCAN+rVV10's energies, in the same gap, has (+1/−1) at 0.90 eV.", "At a charge of −1, it has 2 Ga at 1.89 Å and 2 In at 2.41 Å, where F had 2 Ga at 1.96 Å. At a charge of +1, it has 2 Ga at 1.93 Å and 2 In at 2.09 to 2.49 Å, where F had 2 Ga at 1.96 Å, and lies 0.4 Å off the site, and one In atom has moved 1.4 Å towards the defect's site.", "HSE06 often makes so wide a gap too narrow, by a few tenths of an eV or, in the widest, by over 2 eV, so levels may lie further from one edge or both than is given, and one just inside the true gap may be missed.", "The remaining notes are on the crystal's structure and ground state.", "The crystal's relaxation moved far from the starting structure."], "on_the_method": {"known_error": "Only two deep acceptors' levels were checked, which were 0.06 and 0.13 eV deeper than measured."}}, "run_times": {"this_property": ["Our DFT code, r²SCAN single point (16 atoms, 50 k-points): 10 s on 4 vCPUs (AMD EPYC).", "Our DFT code, r²SCAN single point (16 atoms, 160 k-points): 9 s on 16 vCPUs (AMD EPYC).", "Our DFT code, r²SCAN single point with band energies (16 atoms, 50 k-points, bands at 102 k-points): 12 s on 16 vCPUs (AMD EPYC).", "Our DFT code, r²SCAN single point with band energies, 2 runs (16 atoms, 50 k-points): 13 s (bands at 17 k-points) and 16 s (bands at 31 k-points) on 4 vCPUs (AMD EPYC).", "Our DFT code, HSE06 single point with band energies (16 atoms, 50 k-points, bands at 4 k-points): 2.8 min on 16 vCPUs (AMD EPYC).", "Our DFT code, r²SCAN single point with band energies (16 atoms, 72 k-points, bands at 4 k-points): 13 s on 4 vCPUs (AMD EPYC).", "Our DFT code, r²SCAN DFPT Γ-point phonons, permittivity and Born charges with their ground state (16 atoms, 72 k-points, further k-points of its own for the field's response): 65 s on 16 vCPUs (AMD EPYC).", "pydefect, finite-size charge corrections, 14 runs: 2 to 3 s each on 4 vCPUs (AMD EPYC), summing to 39 s.", "Its runs, timed or not, include those on the perfect crystal, and the semilocal search for the defect's structures."]}}